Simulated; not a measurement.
{"material": "amorphous Al₂O₃", "defect": "Ge in place of Al", "method": "These results are calculated by density functional theory, in the hybrid HSE06 unless a key names another functional. The film is modelled by 6 periodic cells, with no surface, which were chosen from 8 for a low energy and a wide gap. First the learned potential PET-MAD-S 1.6 quenched them from the melt at about 60 K/ps, with springs to keep hot anions from pairing. r²SCAN then aged each by keeping whichever of over 100 local disturbances lowered it, and r²SCAN+rVV10 relaxed it to zero stress. Plain r²SCAN then relaxed its atoms once more. Each site is a random Al atom of a cell. The film only relaxes about the defect, and isn't melted or annealed with it, so an impurity that was there during growth may be bonded otherwise. Our plane-wave PAW DFT code relaxed each charge at fixed volume and spin, first in r²SCAN (500 eV) from distorted starts and from the neighbouring charges' structures, and then in HSE06 (450 eV) from the best of those, at the k-point (¼, ¼, ¼), with Γ too for the band edges. Spin–orbit coupling and zero-point motion are left out. Charged cells have Kumagai and Oba's correction, and vertical levels that of Gake et al., both in our own code, with the film's dielectric constants from perturbation theory in r²SCAN, at Γ in one to three of its cells.", "known_error": "In our tests, mostly on vacancies, H and main-group guests in oxides and nitrides, a site's thermodynamic level in HSE06 moved by 0.05 eV in VASP at the same structures (root mean square), by 0.2 in a cell four times as large, and by 0.2 with 60% more starts, which moved a mean of six sites by 0.1. Most hardly moved, and a few by 1 eV or more. Those starts moved HSE06's vertical levels by 0.4 eV, and formation energies in both HSE06 and r²SCAN by 0.2, apart from two sites in Si₃N₄. Where we compared them, HSE06's gaps of such cells lay from about 1.5 eV under measured ones (SiO₂ and AlN) to about 1 over (Nb₂O₅), so whether a level near an edge is in a real film's gap isn't settled.", "check_against_measurements": "In HSE06, eleven vertical levels in amorphous oxides were 0.9 eV from measured absorption, photoemission and detrapping energies (root mean square), which misses our bar of 0.6, though an absorption also has the attraction that these leave out. The error in a change was 1.2 eV, against 2.1 for predicting none. HSE06's thermodynamic levels in two silicate glasses failed against redox potentials in melts: under 80% of pairs were in order, and changes were worse than predicting none. A melt compensates each charge and these cells don't, and the errors follow the defect's charge, by about 1 eV for each unit.", "definitions": "A level is the Fermi level at which two relaxed charges are equal in energy, whatever barrier lies between them. A vertical level keeps the atoms of its first charge, and has no attraction between electron and hole. Each method's edges are its own highest filled and lowest empty levels of the same cell with nothing added. They can be tail states, and they and the film's own traps can lie on the miscoordinated atoms that a fast quench leaves. U is the level at which a charge gains an electron less that at which it loses one. It is given only at sites where every carrier is on or beside the defect, and the spin on the Ge changes in both steps with no bond between anions made or broken, so its mean needn't be the difference of the mean levels. A carrier counts as spread if under about half of it lies in a sphere of 15 atoms' volume. So small a cell can't hold a shallow, hydrogen-like state. A state with no unpaired electron is spin-restricted. Each method has its own state of each charge, which is the lowest that it found, except that one with a spread carrier has to be 0.7 eV lower to count, and one with a carrier trapped elsewhere 0.5 eV. Charges that weren't tried can be lower, as the film itself can trap further carriers. A bond is any contact within 0.45 Å of the covalent radii's sum that no third atom bridges at over 80°. Formation energies have the Fermi level at the method's own valence edge, and exchange atoms with Ge and fcc Al. They leave out what the glass itself gained, where undoing the defect shows a gain. If the Ge held all the change, its formal valence would be the charge plus 3.", "charges_tried": ["+1", "0", "−1"], "sites": 6, "levels": [{"charges": "+1/0", "above_valence_edge_in_hse06_ev": {"mean": 3.85, "standard_deviation": 0.43, "sites": 6}, "below_conduction_edge_in_hse06_ev": {"mean": 1.61, "standard_deviation": 0.41, "sites": 6}, "above_valence_edge_by_site_in_hse06_ev": [3.62, 4.61, 3.83, 3.7, 4.01, 3.36], "above_valence_edge_in_r2scan_ev": {"mean": 2.91, "standard_deviation": 0.43, "sites": 6}}, {"charges": "0/−1", "above_valence_edge_in_hse06_ev": {"mean": 3.03, "standard_deviation": 0.31, "sites": 6}, "below_conduction_edge_in_hse06_ev": {"mean": 2.43, "standard_deviation": 0.37, "sites": 6}, "above_valence_edge_by_site_in_hse06_ev": [3.14, 2.51, 3.01, 3.47, 3.09, 2.98], "above_valence_edge_in_r2scan_ev": {"mean": 2.2, "standard_deviation": 0.34, "sites": 6}}, {"charges": "+1/−1", "above_valence_edge_in_hse06_ev": {"mean": 3.44, "standard_deviation": 0.16, "sites": 6}, "below_conduction_edge_in_hse06_ev": {"mean": 2.02, "standard_deviation": 0.19, "sites": 6}, "above_valence_edge_by_site_in_hse06_ev": [3.38, 3.56, 3.42, 3.58, 3.55, 3.17], "above_valence_edge_in_r2scan_ev": {"mean": 2.55, "standard_deviation": 0.17, "sites": 6}}], "vertical_levels": [{"from_charge": "+1", "to_charge": "0", "above_valence_edge_in_hse06_ev": {"mean": 5.47, "standard_deviation": 0.23, "sites": 4}, "below_conduction_edge_in_hse06_ev": {"mean": 0.01, "standard_deviation": 0.08, "sites": 4}, "above_valence_edge_by_site_in_hse06_ev": [5.73, null, 5.5, 5.49, null, 5.16], "notes_on_hse06": ["At 2 of the 6 sites it lies within the conduction band.", "At 2 of the 6 sites there is no value, as a carrier lay away from the defect, the orbital nearest the gap wasn't the defect's, the changed state wasn't found on it, or a calculation failed. The mean leaves such sites out."]}, {"from_charge": "0", "to_charge": "+1", "above_valence_edge_in_hse06_ev": {"mean": 1.7, "standard_deviation": 0.44, "sites": 6}, "below_conduction_edge_in_hse06_ev": {"mean": 3.76, "standard_deviation": 0.48, "sites": 6}, "above_valence_edge_by_site_in_hse06_ev": [1.09, 2.33, 1.78, 1.71, 1.94, 1.37]}, {"from_charge": "0", "to_charge": "−1", "above_valence_edge_in_hse06_ev": {"mean": 5.26, "standard_deviation": 0.29, "sites": 6}, "below_conduction_edge_in_hse06_ev": {"mean": 0.21, "standard_deviation": 0.33, "sites": 6}, "above_valence_edge_by_site_in_hse06_ev": [4.91, 5.72, 5.36, 5.19, 5.37, 4.99], "notes_on_hse06": ["At 2 of the 6 sites it lies within the conduction band."]}, {"from_charge": "−1", "to_charge": "0", "above_valence_edge_in_hse06_ev": {"mean": 0.9, "standard_deviation": 0.62, "sites": 6}, "below_conduction_edge_in_hse06_ev": {"mean": 4.56, "standard_deviation": 0.56, "sites": 6}, "above_valence_edge_by_site_in_hse06_ev": [1.54, 0.71, 0.49, 1.66, 0.96, 0.05]}], "u_by_charge_in_hse06_ev": {"0": {"mean": -0.82, "standard_deviation": 0.68, "sites": 6}}, "states_in_hse06": [{"charge": "+1", "sites_where_it_is_the_lowest_of_the_charges_tried_somewhere_in_the_gap": 6, "sites_by_unpaired_electrons": {"0": 6}, "bonds_of_the_added_Ge": {"O": {"mean_number": 5.0, "mean_length_angstrom": 1.86}}, "formation_energy_in_r2scan_ev": {"mean": 2.72, "standard_deviation": 0.33, "sites": 6}}, {"charge": "0", "sites_by_where_its_carriers_lie": {"on or beside the defect": 6}, "sites_where_it_is_the_lowest_of_the_charges_tried_somewhere_in_the_gap": 0, "sites_by_unpaired_electrons": {"1": 6}, "sites_by_element_with_most_spin": {"Ge": 6}, "spin_on_the_added_Ge_where_the_state_has_unpaired_electrons": {"mean": 0.44, "standard_deviation": 0.02, "sites": 6}, "bonds_of_the_added_Ge": {"O": {"mean_number": 4.5, "mean_length_angstrom": 1.96}}, "formation_energy_in_r2scan_ev": {"mean": 5.63, "standard_deviation": 0.42, "sites": 6}}, {"charge": "−1", "sites_by_where_its_carriers_lie": {"on or beside the defect": 6}, "sites_where_it_is_the_lowest_of_the_charges_tried_somewhere_in_the_gap": 6, "sites_by_unpaired_electrons": {"0": 6}, "bonds_of_the_added_Ge": {"O": {"mean_number": 3.0, "mean_length_angstrom": 1.97}, "Al": {"mean_number": 0.2, "mean_length_angstrom": 2.52}}, "formation_energy_in_r2scan_ev": {"mean": 7.83, "standard_deviation": 0.3, "sites": 6}}], "film": {"cells": 6, "atoms_in_a_cell": {"Al": 44, "O": 66}, "atoms_of_all_its_cells_by_number_of_bonds_in_r2scan": {"Al": {"4": 123, "5": 122, "6": 19}, "O": {"2": 13, "3": 342, "4": 41}}, "density_in_r2scan_rvv10_g_per_cm3": 3.18, "static_dielectric_constant_in_r2scan": 7.95, "electronic_dielectric_constant_in_r2scan": 2.79, "gap_in_hse06_ev": 5.46, "gap_in_r2scan_ev": 4.36, "cells_found_to_trap_one_hole_stably_with_nothing_added_in_hse06": "6 of 6", "level_of_that_hole_above_valence_edge_in_hse06_ev": {"mean": 0.62, "standard_deviation": 0.25, "sites": 6}, "cells_found_to_trap_one_electron_stably_with_nothing_added_in_hse06": "0 of 6"}, "run_times": ["a batch of r²SCAN relaxations in our DFT code, 69 runs (110 atoms): 11 to 620 s each on 16 vCPUs (AMD EPYC).", "a batch of r²SCAN single points in our DFT code, 6 runs (110 atoms): 9 to 12 s each on 16 vCPUs (AMD EPYC).", "a batch of HSE06 relaxations in our DFT code, 30 runs (110 atoms): 39 to 303 s each on 16 vCPUs (AMD EPYC).", "a batch of HSE06 single points in our DFT code, 12 runs (110 atoms): 19 to 427 s each on 16 vCPUs (AMD EPYC)."]}